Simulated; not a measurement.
{"formula": "V4InAlN2", "space_group": "P-6m2", "property": "magnetic moments under pressure", "method": {"name": "r²SCAN, from cells of slightly less and more volume with the shape and atoms relaxed, at 0 K", "program": "dft", "known_error": "In our tests of r²SCAN on three strongly magnetic metals, the net moment's fall with pressure was within 12% of the measured one in two of them, but three times too small in YFe₂, and in 29 crystals whose d ln m/d ln V was 1 or more, another meta-GGA found no magnetic order in half, and typically differed by a factor of two in the rest."}, "notes": ["The remaining notes are on the crystal's structure and ground state.", "r²SCAN can give a metal moments that are too large, or that the real one lacks, and can choose the wrong order."], "caution": "The crystal's structure or ground state is in some doubt; see the notes after the results.", "structure": {"cell": {"a": 2.923, "c": 13.467}, "sites": [["V", "2g", 0, 0, 0.3397], ["V", "2h", "1/3", "2/3", 0.1753], ["In", "1a", 0, 0, 0], ["Al", "1d", "1/3", "2/3", 0.5], ["N", "2i", "2/3", "1/3", 0.257]], "relaxed_in": "r²SCAN", "starting_structure": "a calculated one from the Open Quantum Materials Database"}, "values": {"log_moment_slope_with_log_volume": 3.27, "hydrostatic_bulk_modulus_GPa": 160}, "ground_state": {"method": "r²SCAN", "program": "dft", "energy_above_hull_meV_per_atom": 95, "magnetic_order": "antiferromagnetic"}, "notes_on_the_results": {"notes": ["With 2% less and more volume (steps of 0.02 in ln V), and the shape and atoms relaxed, in the same magnetic order, the pressure changes by +3.35 and −3.07 GPa, which is a bulk modulus of 160 GPa. Each 1% of volume changes a by 0.35% and c by 0.31%.", "The integral of the spin density's size, which is 0.62 μB per atom, changes by −6.81% when squeezed and by +6.27% when stretched, so d ln m/d ln V is 3.27.", "The remaining notes are on the crystal's structure and ground state.", "In its magnetic order, a distortion strains the crystal by up to 0.3% and shifts atoms by up to 0.03 Å, which is averaged out in the structure that is given."]}, "run_times": {"this_property": ["r²SCAN relaxation in a fixed cell, 8 runs (16 atoms, 432 k-points, spin-polarised): from 39 s (2 steps) to 85 s (4 steps) on 16 vCPUs (Intel Xeon), summing to 8.6 min."]}}